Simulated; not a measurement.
{"formula": "CaMo2O4", "space_group": "Cmcm", "property": "altermagnetism and spin splitting", "method": {"name": "r²SCAN+U (U = 2.7 eV on Mo)", "program": "dft", "known_error": "Its classing of a given order agreed with a second analysis for all 137 antiferromagnets in our tests, so it is as sure as the calculated order and structure."}, "notes": ["The remaining notes are on the crystal's structure and ground state.", "The gap in r²SCAN+U may be too narrow, but a U on Mo or W can also open a gap in a crystal that is really a metal.", "r²SCAN+U can choose the wrong magnetic order, or give one to a crystal that really has none."], "caution": "The crystal's structure or ground state is in some doubt; see the notes after the results.", "structure": {"cell": {"a": 3.128, "b": 10.342, "c": 10.38}, "sites": [["Ca", "4c", 0, 0.1157, 0.25], ["Mo", "8f", 0, 0.3685, 0.0698], ["O", "4a", 0, 0, 0], ["O", "4c", 0, 0.457, 0.25], ["O", "8f", 0, 0.2673, 0.6121]], "relaxed_in": "r²SCAN+U (U = 2.7 eV on Mo)", "starting_structure": "a calculated one from the Materials Project"}, "values": {"is_altermagnet": false, "largest_spin_moment_within_a_sphere_μB": 1.65, "best_other_order_less_best_altermagnet_meV_per_magnetic_atom": -131}, "ground_state": {"method": "r²SCAN+U", "program": "dft", "energy_above_hull_meV_per_atom": 31, "magnetic_order": "antiferromagnetic"}, "notes_on_the_results": {"notes": ["In the calculated order, spins are opposed in all of the Mo–Mo pairs at 3.08 Å and in all at 3.13 Å. The real crystal's pattern can be another.", "It isn't an altermagnet, since a translation takes one spin's atoms to the other's, which makes the two spins' bands the same at every k-point. Of the orders that were searched, the best altermagnet lies 131 meV per Mo higher. That compares the best order of each sort on the structure and k-points of the search's rougher runs, and so leaves out what each gains by relaxing.", "The remaining notes are on the crystal's structure and ground state.", "The crystal lies 31 meV per atom above another structure of this formula, one from the Materials Project in space group Pnma.", "In its magnetic order, a distortion strains the crystal by up to 0.3% and shifts atoms by up to 0.02 Å, which is averaged out in the structure that is given.", "A U works against bonds between atoms of Mo or W, and favours moments in their place. In this crystal, atoms of Mo or W have moments, and their polyhedra share edges or faces. Not all such neighbours really bond. But if these do, their moments, their couplings and the gap may be false, and a form with shorter bonds may be more stable. An oxide may also seem much more stable than it is: of 36 with such moments, the U lowered the energy above the hull in 28, and by over 100 meV per atom in 11."]}}